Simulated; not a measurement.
{"formula": "SrCaInN", "space_group": "Cmcm", "property": "orbital make-up of the electronic states", "method": {"name": "r²SCAN, with Löwdin's projections of the states", "program": "our DFT code", "known_error": "In our tests on 61 crystals, our DFT code and VASP agreed within 0.05 eV on a centre and 1 point on a share nine times in ten, but another choice of orbitals often changes a share by 10 to 60% of itself, and typically moves a centre by 0.1 eV, or by 0.3 for an early metal's d and 0.7 for a metal's p."}, "notes": ["Our DFT code projects the states on free atoms' orbitals, made orthogonal by Löwdin's method, and our own script averages over energy, so counts and shares are approximate.", "A shell's centre is the mean energy of the middle 80% of its filled states, over all its element's atoms, and its marks are the means around their 10% and 90% points. Its count includes its share of the bonds, so a formally empty shell has one too.", "What a shell has below the lowest energy that is counted, as in the 2s bands of N, O and F, is left out, so its count can be short.", "Energies are from the Fermi level, and states are counted down to −12 eV, or −17 for In 5s. A shell may have gaps between its marks, so its centre is a mean and needn't be a level. Weight in a distant band can pull a mark far out, and the centre too.", "Densities of states are of both spins, and are converged to about 5%, except beside narrow peaks and in dips. Those at the Fermi level are averaged over about 0.1 eV, so beside a steep edge they take in its tail.", "The rest of the states lies in shells that aren't named, such as most elements' outer s, or in no orbital, as between the atoms. Most metals' empty p shells aren't projected on, so their neighbours' counts and shares take in part of that weight.", "The empty d shells of Sr and Ca are projected on for the shares, and not for the counts.", "The d shells of Sr and Ca are wide enough to take in part of the neighbours' states, so their weight at the Fermi level can be too high.", "These states are calculated without spin–orbit coupling, which would split In 5p."], "structure": {"cell": {"a": 3.649, "b": 21.541, "c": 4.966}, "sites": [["Sr", "4c", 0, 0.1215, 0.25], ["Ca", "4c", 0, 0.2766, 0.25], ["In", "4c", 0, 0.4651, 0.25], ["N", "4c", 0, 0.7032, 0.25]], "relaxed_in": "r²SCAN", "starting_structure": "a calculated one, made by putting other elements into a structure from the Materials Project or the Crystallography Open Database and relaxing it with the learned potential PET-OMat"}, "values": {"filled_shells": {"In 5s": {"electrons_per_atom": 1.3, "centre_eV": -5.1, "lower_mark_eV": -7.1, "upper_mark_eV": -2.3}, "In 5p": {"electrons_per_atom": 2.3, "centre_eV": -1.58, "lower_mark_eV": -5.1, "upper_mark_eV": -0.2}, "N 2p": {"electrons_per_atom": 4.8, "centre_eV": -1.14, "lower_mark_eV": -2.0, "upper_mark_eV": -0.7}}, "states_at_the_fermi_level_per_eV_per_atom": 0.28, "mean_states_per_eV_per_atom_in_ranges_from_the_fermi_level": {"−1.5 to 0 eV": 0.97, "−0.3 to 0 eV": 0.34, "0 to 0.3 eV": 0.2, "0 to 1.5 eV": 0.17}, "shares_at_the_fermi_level_percent": {"In 5p": 56, "Sr 4d": 22, "N 2p": 12, "Ca 3d": 4, "In 5s": 2, "the rest": 4}, "states_at_the_fermi_level_per_eV_per_atom_of_its_element": {"Sr 4d": 0.24, "Ca 3d": 0.048, "In 5s": 0.022, "In 5p": 0.63, "N 2p": 0.14}}, "ground_state": {"method": "r²SCAN", "program": "our DFT code", "energy_above_hull_meV_per_atom": 7, "magnetic_order": "none"}, "notes_on_the_results": {"notes": ["Within 1.5 eV of the Fermi level the density of states, per eV and atom and averaged over about 0.1 eV, is highest (2.58) at −0.90 eV. It stays above half of that from −1.03 to −0.73 eV. Within 1.5 eV of the Fermi level it is lowest (0.10) at +0.95 eV."]}, "run_times": {"this_property": ["Our DFT code, r²SCAN single point with density of states, 2 runs (8 atoms, 700 k-points, 4,212-point k-mesh for the density of states): 37 to 52 s each on 16 vCPUs (AMD EPYC).", "Of these, the runs added for the analysis of the shells (methods run: r²SCAN) used 9.9 vCPU-minutes.", "Of these, the runs added for the analysis of the Fermi level (methods run: r²SCAN) used 14 vCPU-minutes.", "A calculation may also rest on runs that weren't added for it."]}}